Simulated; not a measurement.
{"formula": "Pd8Au2Se", "space_group": "Imm2", "property": "Mössbauer parameters", "of": {"nucleus": "197Au"}, "method": {"name": "r²SCAN", "program": "dft", "known_error": "Those of linear gold(I) were 11 to 38% too small, and those of square-planar gold(III) up to 1.9 mm/s off, most of all where the measured one is near zero."}, "notes": ["Spin–orbit coupling is left out, which can move the gradients at and beside Au. In our tests it moved some heavy elements' by next to nothing, and Bi's in Bi₂Se₃ by over half."], "structure": {"cell": {"a": 5.68, "b": 13.319, "c": 4.702}, "sites": [["Pd", "4c", 0.2584, 0, 0], ["Pd", "4d", 0, 0.1853, 0.0295], ["Pd", "8e", 0.2435, 0.3648, 0.0339], ["Au", "4d", 0, 0.3159, 0.5322], ["Se", "2a", 0, 0, 0.41]], "relaxed_in": "r²SCAN", "starting_structure": "a calculated one from the Alexandria database"}, "values": {"sites": {"Au": {"isomer_shift_mm_per_s": null, "quadrupole_splitting_mm_per_s": 0.08, "Vzz_1e21_V_per_m2": 0.78, "asymmetry": 0.33, "Vzz_axis": "towards a neighbouring Pd"}}}, "ground_state": {"method": "r²SCAN", "program": "dft", "energy_above_hull_meV_per_atom": 42, "magnetic_order": "none"}, "notes_on_the_results": {"notes": ["The parameters are for atoms at rest. Velocities are for the γ ray of 77.3 keV. The splitting has the sign of eQVzz, for the ground level's tabulated quadrupole moment Q of +547 mb (Stone, IAEA, INDC(NDS)-0833, 2021).", "At Au the isomer shift comes out as +1.07 mm/s.", "At Au, a coarser mesh of k-points changes the quadrupole splitting by 0.01 mm/s.", "By Löwdin's projections in the DFT code, Au's d orbitals hold 9.74 electrons, and dxy + dx²−y² − (dxz + dyz)/2 − dz² is −0.01, with z along the axis of Vzz. These counts move charge from anions to cations, so they compare only between sites with like neighbours, and to about 0.03 electron. A positive imbalance makes Vzz more positive, but uneven p orbitals, which aren't counted, often outweigh it.", "The isomer shift is against a source in Pt, from the density at the nucleus by a straight line that is fitted to the measured shifts of 12 sites. It misses those by nearly a fifth of their range, so the shift isn't given as a value."]}, "run_times": {"this_property": ["r²SCAN single point with electric field gradients (11 atoms, 1,125 k-points): 4.6 min on 4 vCPUs (Intel Xeon).", "r²SCAN single point with electric field gradients on a coarser k-mesh as a check (11 atoms, 480 k-points): 99 s on 4 vCPUs (Intel Xeon).", "r²SCAN single point (11 atoms, 480 k-points): 2.2 min on 4 vCPUs (Intel Xeon).", "Together these used 34 vCPU-minutes."]}}